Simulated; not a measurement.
{"formula": "RbAg2MnBr6", "space_group": "P1", "property": "Bader charges", "method": {"name": "r²SCAN+U+rVV10 (U = 1.7 eV on Mn), with Bader's analysis of the density", "program": "our DFT code", "known_error": "In our tests on over 100 crystals, our DFT code's and VASP's mean charges of an element differed by 0.01 e in the median, and by about 0.3 e at most, in perchlorates, where our DFT code's match a calculation with all the electrons."}, "notes": ["Sites are numbered by element in the order of the structure's list, and are given only where an element's atoms differ by 0.05 e or more.", "A Bader charge is not an oxidation state: in a salt it's usually smaller, and in an alloy it also counts how the atoms share the space.", "Our own script averages the atoms' charges, and gives any maximum of the density on a bond between two like atoms of a non-metal or metalloid to those atoms.", "Electrons between the atoms, as in an electride, count as an atom's unless the density has a maximum there.", "The remaining notes are on the crystal's structure and ground state.", "r²SCAN+U+rVV10 can choose the wrong magnetic order, or give one to a crystal that really has none."], "caution": "The crystal's structure or ground state is in some doubt; see the notes after the results.", "values": {"mean_charges_e": {"Rb": 0.86, "Ag": 0.6, "Mn": 1.34, "Br": -0.57}, "charges_of_unlike_sites_e": {"Br1": -0.52, "Br2": -0.55, "Br3": -0.49, "Br4": -0.63, "Br5": -0.56, "Br6": -0.65}, "mean_basin_volumes_Å3": {"Rb": 28.6, "Ag": 19.5, "Mn": 14.3, "Br": 35.7}}, "structure": {"cell": {"a": 7.389, "b": 7.117, "c": 7.157, "alpha": 67.9, "beta": 69.72, "gamma": 60.38}, "sites": [["Rb", "1a", 0, 0, 0], ["Ag", "1a", 0.264, 1.201, 0.3043], ["Ag", "1a", 0.6965, 0.7381, 0.7885], ["Mn", "1a", 0.6904, 0.458, 0.3996], ["Br", "1a", -0.0206, 0.4284, 0.5861], ["Br", "1a", 0.428, 0.7902, 0.5729], ["Br", "1a", 0.4649, 1.0723, 0.9598], ["Br", "1a", 0.4533, 0.4929, 0.182], ["Br", "1a", 0.9604, 0.5302, 0.0583], ["Br", "1a", 0.8789, 1.0308, 0.4895]], "relaxed_in": "r²SCAN+U+rVV10 (U = 1.7 eV on Mn)", "starting_structure": "a calculated one from the Alexandria database"}, "ground_state": {"method": "r²SCAN+U+rVV10", "program": "our DFT code", "energy_above_hull_meV_per_atom": 67, "magnetic_order": "ferromagnetic", "kind_of_order_is_decided_in_this_method": false}, "notes_on_the_results": {"notes": ["The remaining notes are on the crystal's structure and ground state.", "The crystal's relaxation moved far from the starting structure.", "The magnetic order is undecided, since the lowest states are too close to rank with confidence.", "The crystal comes out as a metal with its U, which suits insulators: a U favours moments, and an order of charges or orbitals that would open a gap can be missed."]}, "run_times": {"this_property": ["Our DFT code, r²SCAN+U+rVV10 single point with Bader charges (10 atoms, 392 k-points, spin-polarised): 4.3 min on 16 vCPUs (Intel Xeon)."]}}